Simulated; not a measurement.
{"formula": "Ag2GeS3", "space_group": "Cmc2_1", "property": "the gap and the moments in HISS, a hybrid with two range separations", "method": {"name": "a middle-range hybrid, starting from the crystal as relaxed in r²SCAN", "program": "dft", "run_in": "HISS", "in_general": "HISS has exact exchange only at middle range (Lucero et al., 2012). Spin–orbit coupling and zero-point motion are left out. Allowing for those, in our tests it usually beat HSE06 in main-group semiconductors above 1.5 eV (tetrahedral ones mostly within 0.3), copper and silver halides, and wide-gap ionic crystals, though there it stays too narrow. Narrower gaps were too wide, and transition-metal oxides' by up to 3 eV. The DFT code gives the levels and the moments, and our own scripts find the band edges among them.", "caveats": ["The authors of HISS fitted its three parameters partly to the band gaps of a small set of solids, and this crystal may have been among them."]}, "notes": ["The DFT code calculated the crystal as relaxed in r²SCAN, with no atom moved, in HISS, which has exact exchange only at middle range, on PBE: at most 36%, where two electrons are 0.8 Å apart, and none where they meet or are far apart."], "values": {"band_gap_by_HISS_in_eV": 2.15, "excess_of_the_least_direct_gap_over_the_band_gap_by_HISS_in_eV": 0.14}, "structure": {"cell": {"a": 11.814, "b": 7.04, "c": 6.451}, "sites": [["Ag", "8b", 0.1549, 0.1475, 0], ["Ge", "4a", 0, 0.3407, 0.4713], ["S", "4a", 0, 0.3592, 0.8348], ["S", "8b", 0.1565, 0.1956, 0.3889]], "relaxed_in": "r²SCAN", "starting_structure": "a calculated one from the Materials Project"}, "notes_on_the_results": {"notes": ["Band gap (HISS): 2.15 eV, indirect, from a point near k = (1, 0.22, 0) to Γ. The least direct gap is 2.30 eV, at Γ. r²SCAN's own gap is 0.94 eV, and its least direct gap is 1.13 eV. Here k is in the reciprocal axes of the conventional cell."]}, "run_times": {"this_calculation": ["HISS single point with band energies (12 atoms, 64 k-points, bands at 1 k-point): 2.4 min on 16 vCPUs (Intel Xeon)."]}}